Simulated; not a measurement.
{"formula": "AgWAsO6", "space_group": "P-31c", "property": "orbital make-up of the electronic states", "method": {"name": "r²SCAN, with Löwdin's projections of the states", "program": "our DFT code", "known_error": "In our tests on 61 crystals, our DFT code and VASP agreed within 0.05 eV on a centre and 1 point on a share nine times in ten, but another choice of orbitals often changes a share by 10 to 60% of itself, and typically moves a centre by 0.1 eV, or by 0.3 for an early metal's d and 0.7 for a metal's p."}, "notes": ["Our DFT code projects the states on free atoms' orbitals, made orthogonal by Löwdin's method, and our own script averages over energy, so counts and shares are approximate.", "A shell's centre is the mean energy of the middle 80% of its filled states, over all its element's atoms, and its marks are the means around their 10% and 90% points. Its count includes its share of the bonds, so a formally empty shell has one too.", "What a shell has below the lowest energy that is counted, as in the 2s bands of N, O and F, is left out, so its count can be short.", "Energies are from the valence-band top, and states are counted down to −12 eV, or −17 for As 4s. A shell may have gaps between its marks, so its centre is a mean and needn't be a level. Weight in a distant band can pull a mark far out, and the centre too.", "The shares of the highest filled and the lowest empty state are means over any states that are degenerate with them. Those within 0.3 eV can differ, since a flatter band nearby can outweigh that state.", "The rest of the states lies in shells that aren't named, such as most elements' outer s, or in no orbital, as between the atoms. Most metals' empty p shells aren't projected on, so their neighbours' counts and shares take in part of that weight.", "These states are calculated without spin–orbit coupling, which would split W 5d.", "The remaining notes are on the crystal's structure and ground state.", "r²SCAN puts Cu's and Ag's filled d levels too high, so such a compound's gap is typically 0.8 to 1.5 eV too narrow, and can close."], "structure": {"cell": {"a": 5.051, "c": 10.262}, "sites": [["Ag", "2b", 0, 0, 0], ["W", "2c", "1/3", "2/3", 0.25], ["As", "2d", "2/3", "1/3", 0.25], ["O", "12i", 0.0123, 0.3911, 0.6485]], "relaxed_in": "r²SCAN", "starting_structure": "a calculated one from the Alexandria database"}, "values": {"filled_shells": {"Ag 4d": {"electrons_per_atom": 9.9, "centre_eV": -1.21, "lower_mark_eV": -2.9, "upper_mark_eV": -0.3}, "W 5d": {"electrons_per_atom": 3.0, "centre_eV": -5.65, "lower_mark_eV": -7.6, "upper_mark_eV": -2.9}, "As 4s": {"electrons_per_atom": 0.7, "centre_eV": -10.61, "lower_mark_eV": -10.9, "upper_mark_eV": -7.6}, "As 4p": {"electrons_per_atom": 1.1, "centre_eV": -6.99, "lower_mark_eV": -7.7, "upper_mark_eV": -4.3}, "O 2p": {"electrons_per_atom": 4.9, "centre_eV": -4.15, "lower_mark_eV": -7.3, "upper_mark_eV": -2.1}}, "shares_within_0.3_eV_of_the_valence_band_top_percent": {"Ag 4d": 67, "O 2p": 29, "W 5d": 1, "the rest": 3}, "shares_within_0.3_eV_of_the_conduction_band_bottom_percent": {"W 5d": 50, "O 2p": 25, "As 4s": 15, "Ag 4d": 1, "the rest": 9}, "shares_of_the_highest_filled_state_percent": {"Ag 4d": 63, "O 2p": 35, "the rest": 2}, "shares_of_the_lowest_empty_state_percent": {"W 5d": 52, "O 2p": 22, "As 4s": 16, "the rest": 10}}, "ground_state": {"method": "r²SCAN", "program": "our DFT code", "energy_above_hull_meV_per_atom": 100, "magnetic_order": "none"}, "run_times": {"this_property": ["Our DFT code, r²SCAN single point with density of states (18 atoms, 147 k-points, 1,014-point k-mesh for the density of states): 16 s on 16 vCPUs (AMD EPYC)."]}}